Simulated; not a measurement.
{"formula": "Y6Ag2S", "space_group": "P2_1/c", "property": "Bader charges", "method": {"name": "r²SCAN, with Bader's analysis of the density", "program": "our DFT code", "known_error": "In our tests on over 100 crystals, our DFT code's and VASP's mean charges of an element differed by 0.01 e in the median, and by about 0.3 e at most, in perchlorates, where our DFT code's match a calculation with all the electrons."}, "notes": ["Sites are numbered by element in the order of the structure's list, and are given only where an element's atoms differ by 0.05 e or more.", "A Bader charge is not an oxidation state: in a salt it's usually smaller, and in an alloy it also counts how the atoms share the space.", "Our own script averages the atoms' charges, and gives any maximum of the density on a bond between two like atoms of a non-metal or metalloid to those atoms.", "Electrons between the atoms, as in an electride, count as an atom's unless the density has a maximum there."], "caution": "The crystal's structure or ground state is in some doubt; see the notes after the results.", "structure": {"cell": {"a": 6.603, "b": 7.384, "c": 11.94, "beta": 121.4}, "sites": [["Y", "4e", 0.112, 0.033, 0.2545], ["Y", "4e", 0.2305, 0.6748, 0.061], ["Y", "4e", 0.3946, 0.1957, 0.0624], ["Ag", "4e", 0.3226, 0.1073, 0.7602], ["S", "2a", 0, 0, 0]], "relaxed_in": "r²SCAN", "starting_structure": "a calculated one from the Alexandria database"}, "values": {"mean_charges_e": {"Y": 1.13, "Ag": -2.5, "S": -1.79}, "charges_of_unlike_sites_e": {"Y1": 1.26, "Y2": 0.96, "Y3": 1.18}, "mean_basin_volumes_Å3": {"Y": 23.4, "Ag": 40.7, "S": 26.9}}, "ground_state": {"method": "r²SCAN", "program": "our DFT code", "energy_above_hull_meV_per_atom": 29, "magnetic_order": "ferromagnetic", "kind_of_order_is_decided_in_this_method": false}, "notes_on_the_results": {"notes": ["The remaining notes are on the crystal's structure and ground state.", "The magnetic order is undecided, since a rougher run with opposed spins, which are slight within the atomic spheres, ended near or below parallel spins and wasn't followed up. DFT often gives a metal weak moments that the real one lacks, so this one's may not be real."]}, "run_times": {"this_property": ["Our DFT code, r²SCAN single point with Bader charges, 2 runs (18 atoms, 200 k-points, spin-polarised): 1.8 to 5.4 min each on 16 vCPUs (AMD EPYC)."]}}